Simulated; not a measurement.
{"formula": "K2SrV4O12", "space_group": "P4/nbm", "property": "band gap", "method": {"name": "HSE06, without phonons or spin–orbit coupling, but for the values that name the coupling", "program": "dft"}, "values": {"band_gap_eV": 4.6, "gap_type": "direct", "valence_top_at": "Γ", "conduction_bottom_at": "Γ", "least_direct_gap_eV": 4.6, "band_gap_with_spin_orbit_eV": 4.6}, "structure": {"origin_choice": 2, "cell": {"a": 10.898, "c": 5.343}, "sites": [["K", "4e", 0, 0, 0], ["Sr", "2a", 0.25, 0.25, 0], ["V", "8l", 0.5301, 0.25, 0.5], ["O", "8m", 0.1259, 0.8741, 0.3958], ["O", "16n", 0.0552, 0.2046, 0.2641]], "relaxed_in": "r²SCAN", "starting_structure": "a measured one from the Crystallography Open Database"}, "ground_state": {"method": "r²SCAN", "program": "dft", "energy_above_hull_meV_per_atom": 0, "band_gap_eV": 3.4, "magnetic_order": "none"}, "notes_on_the_results": {"notes": ["Spin–orbit coupling doesn't change the gap in r²SCAN on this structure, and so is taken not to change HSE06's."], "on_the_method": {"known_error": "In our tests on 35 oxides of early transition metals to which it gave over 4 eV, HSE06's gap was always wider than the measured one, mostly an edge of absorption, by 1.0 eV on average."}}, "run_times": {"this_property": ["HSE06 single point with band energies (38 atoms, 8 k-points, bands at 2 k-points): 50 s on 16 vCPUs (AMD EPYC).", "r²SCAN+SOC single point with band energies (38 atoms, 24 k-points, with a search for the band edges over many further k-points): 48 s on 16 vCPUs (AMD EPYC).", "Together these used 26 vCPU-minutes.", "Of these, the runs added for a study of the band edges with spin–orbit coupling (methods run: r²SCAN+SOC) used 13 vCPU-minutes.", "A calculation may also rest on runs that weren't added for it."]}}